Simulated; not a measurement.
{"formula": "MgTiO3", "space_group": "R-3", "property": "the phonon spectrum, its stability, and the vibrational entropy and zero-point energy", "method": {"name": "harmonic phonons, starting from the crystal as relaxed in r²SCAN", "program": "dft", "settings": {"functional": "PBEsol"}, "run_in": "PBEsol", "as_run": ["The crystal was first relaxed again in that method, from 10.23 to 10.20 Å³ per atom.", "The LO–TO splitting is from Born charges and ε∞ found by perturbation theory with PBEsol."], "by_quantity": ["standard entropy: PBEsol, harmonic, at 298 K, on the crystal relaxed again in that", "heat capacity: PBEsol, harmonic, at constant volume, at 298 K, on the crystal relaxed again in that", "highest phonon at Γ without LO–TO splitting: PBEsol, harmonic, on the crystal relaxed again in that"], "in_general": "Force constants come from frozen waves, after relaxing the crystal again if the functional is another, and the LO–TO splitting from Born charges. Anharmonicity is left out, so a structure that heat keeps stable can have imaginary modes. Soft modes depend strongly on the cell, and therefore on the functional. Nine in ten simple crystals' entropies lie within 6% of measured ones (76 tests; CRC Handbook; Robie and Hemingway, 1995). The DFT code gives the forces and Born charges. Our own scripts find the force constants and frequencies at the calculated wavevectors. phonopy interpolates between them, and the scripts sum over its modes."}, "notes": ["Harmonic phonons with PBEsol, by frozen waves at 4 distinct wavevectors, interpolated by phonopy from a superlattice that is at least 10 Å across. The crystal was first relaxed again in that method, from 10.23 to 10.20 Å³ per atom. The LO–TO splitting is from Born charges and ε∞ found by perturbation theory with PBEsol.", "Dispersion: every mode's frequency in cm⁻¹ along three lines from Γ, in the reciprocal axes of the conventional cell, up to the wave that doubles the primitive cell. A point with * is interpolated. At ζ = 0 the modes have the field of a long wave along that line."], "values": {"has_no_imaginary_phonon_by_PBEsol": true, "lowest_optical_phonon_at_Γ_(negative_if_imaginary)_by_PBEsol_in_cm⁻¹": 222, "highest_phonon_at_Γ_without_the_LO_shift_by_PBEsol_in_cm⁻¹": 702, "lowest_phonon_among_the_waves_that_double_the_cell_(negative_if_imaginary)_by_PBEsol_in_cm⁻¹": 130, "most_imaginary_phonon_(negative_or_0_if_there_is_none)_by_PBEsol_in_cm⁻¹": 0, "top_of_the_phonon_spectrum_by_PBEsol_in_cm⁻¹": 794, "mean_phonon_frequency_by_PBEsol_in_cm⁻¹": 393, "ratio_of_the_lowest_phonon_gap's_upper_edge_to_its_lower_(1_if_there_is_no_gap)_by_PBEsol": 1, "zero-point_energy_by_PBEsol_in_meV_per_atom": 73.1, "vibrational_entropy_at_298_K_by_PBEsol_in_J/(K·mol_of_atoms)": 15.3, "harmonic_heat_capacity_at_298_K_by_PBEsol_in_J/(K·mol_of_atoms)": 18.4}, "structure": {"cell": {"a": 5.054, "c": 13.879}, "sites": [["Mg", "6c", 0, 0, 0.1454], ["Ti", "6c", 0, 0, 0.356], ["O", "18f", 0.0177, 0.3717, 0.92]], "relaxed_in": "r²SCAN", "starting_structure": "a measured one from the Crystallography Open Database"}, "notes_on_the_results": {"notes": ["Structure in PBEsol: {\"group\": \"R-3\", \"cell\": {\"a\": 5.05, \"c\": 13.861}, \"sites\": [[\"Mg\", \"6c\", 0, 0, 0.1449], [\"Ti\", \"6c\", 0, 0, 0.3558], [\"O\", \"18f\", 0.0178, 0.3729, 0.9201]]} Neighbours: Mg has 6 O (3 at 2.05 and 3 at 2.15 Å) [MgO₆ octahedron, angles 77 to 102°]. Ti has 6 O (3 at 1.86 and 3 at 2.09 Å) [TiO₆ octahedron, uneven bonds, angles 79 to 103°]. O has 2 Ti at 1.86 and 2.09 Å and 2 Mg at 2.05 and 2.15 Å. The shortest Mg–Ti distance is 2.92 Å, Mg–Mg 2.98 Å and Ti–Ti 2.98 Å.", "Stability: no mode is imaginary at the wavevectors that were calculated, and the interpolation finds none between them, though it can miss a weak instability to a uniform strain.", "At Γ the optical modes are at 222, 262 (×2), 275 (×2), 296, 299, 314 (×2), 317 (×2), 346 (×2), 380, 398, 432 (×2), 475 (×2), 481, 497, 542 (×2), 637 (×2), 699 and 702 cm⁻¹. That is without the field of a longitudinal wave, with which the highest is 794 cm⁻¹. No mode elsewhere is higher.", "On the zone's boundary, where a wave doubles the cell, the lowest mode at each point is 130 cm⁻¹ at q = (0, 1/2, 1), 131 cm⁻¹ at q = (1/2, 0, 1/2) and 137 cm⁻¹ at q = (0, 0, 3/2). The softest has 73% of its kinetic energy on Ti and 18% on O. Ti moves furthest. Here q is in the reciprocal axes of the conventional cell.", "The spectrum has no gap wider than 6 cm⁻¹.", "The mean frequency is 393 cm⁻¹. By element it is 309 for Mg, 325 for Ti and 444 for O. At 298 K the root-mean-square displacement along one axis, averaged over all directions, is 0.074 Å for Mg, 0.063 Å for Ti and 0.073 Å for O.", "The zero-point energy is 73.1 meV per atom, and the vibrational free energy, with it, is 54 meV per atom at 298 K, −18 at 600 K and −170 at 1000 K. At 298 K the entropy is 15.3 and the heat capacity at constant volume 18.4 J/(K·mol of atoms), which is 74% of 3R. These leave out anharmonicity and thermal expansion.", "Along (ζ, 0, 0), ζ = 0: 0 (×3), 222, 262, 276 (×2), 279, 296, 299, 314 (×2), 317, 346 (×2), 378, 380, 398, 432, 475 (×2), 481, 482, 497, 542, 637 (×2), 699, 702, 794; ζ = 3/4*: 111, 149, 184, 198, 215, 231, 259, 275, 284, 301, 306, 321, 335, 341, 355, 367, 385, 401, 428, 435, 457, 472, 502, 547, 576, 593, 643, 653, 713, 765; ζ = 3/2: 130, 176, 190, 197, 215, 246, 249, 259, 276, 291, 292, 309, 336, 339, 359, 372, 393, 400, 412, 423, 457, 466, 507, 520, 601, 622, 636, 675, 724, 745.", "Along (ζ, ζ, 0), ζ = 0: as above; ζ = 1/3*: 141, 175, 176, 188, 207, 220, 257, 276, 279, 297, 311, 338, 342, 348, 356, 358, 378, 402, 407, 422, 449, 470, 487, 514, 583, 616, 653, 687, 736, 743; ζ = 1/2: 130, 176, 190, 197, 215, 246, 249, 259, 276, 291, 292, 309, 336, 339, 359, 372, 393, 400, 412, 423, 457, 466, 507, 520, 601, 622, 636, 675, 724, 745.", "Along (0, 0, ζ), ζ = 0: 0 (×3), 222, 262 (×2), 276 (×2), 296, 314 (×2), 317 (×2), 346 (×2), 368, 380, 429, 432 (×2), 475 (×2), 481, 542 (×2), 607, 637 (×2), 702, 766; ζ = 3/4*: 84 (×2), 143, 219, 223 (×2), 276, 281 (×2), 308 (×2), 338 (×2), 353, 363 (×2), 368, 417 (×2), 423, 478 (×2), 495, 558 (×2), 602, 625 (×2), 706, 767; ζ = 3/2: 137 (×2), 183 (×2), 215, 218, 270, 274 (×2), 309, 318 (×2), 359 (×2), 364, 365 (×2), 401 (×2), 423, 478 (×2), 502, 590 (×2), 597 (×2), 599, 710, 767."]}, "run_times": {"this_calculation": ["PBEsol single point, 50 runs: from 2 s (10 atoms, 98 k-points) to 25 s (20 atoms, 64 k-points) on 4 vCPUs (Intel Xeon), summing to 10 min.", "PBEsol relaxation (10 atoms, 98 k-points, 6 steps): 8 s on 4 vCPUs (Intel Xeon).", "PBEsol single point with band energies, 3 runs (10 atoms, 98 k-points): from 3 s (bands at 30 k-points) to 5 s (bands at 92 k-points) on 4 vCPUs (Intel Xeon), summing to 12 s.", "PBEsol DFPT permittivity and Born charges with their ground state (10 atoms, 98 k-points, 128-point k-mesh for the field's response in a reduced basis): 65 s on 4 vCPUs (Intel Xeon).", "phonopy, phonon spectrum and thermal properties from given force constants (10 atoms): 5 s on 4 vCPUs (AMD EPYC).", "phonopy, phonon dispersion from given force constants (10 atoms): 1 s on 4 vCPUs (AMD EPYC).", "Together these used 48 vCPU-minutes."]}}